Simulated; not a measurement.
{"formula": "NH3BH3", "space_group": "Pmn2_1", "property": "relaxed structure and formation energy", "method": {"name": "r²SCAN+rVV10", "program": "dft", "known_error": "On molecular and organic crystals with hydrogen in our tests, none with a Hubbard U, it put 14 formation energies 0.1 eV per atom below their measured enthalpies, and made volumes 5% too small, on average. Its competing phases and elements may have used any of our builds. Put on one zero, their energies agreed within 0.13 meV per atom in nine of ten, but about one magnetic run in fifty ended in another state."}, "notes": ["The hull is built from a list of measured and predicted phases of these elements, in the same method. Most of those were relaxed by a learned potential and then loosely by DFT, which in a few left the potential's cell as it was.", "The formation energy leaves out zero-point energy, which matters with so much hydrogen, and in our tests those of compounds rich in N–H bonds lay 0.06 to 0.19 eV per atom below their measured enthalpies.", "The cohesive energy is relative to free atoms, and not to free molecules.", "A label such as H1 counts that element's sites, in the structure's order.", "Another structure of this formula may hold other molecules, as an isomer does, and then isn't a form of the same compound.", "In a crystal of molecules, the gap in r²SCAN+rVV10 was typically 35 to 45% narrower than by G₀W₀ in our tests."], "values": {"formation_energy_eV_per_atom": -0.308, "energy_above_hull_meV_per_atom": 48, "cohesive_energy_eV_per_atom": 3.45, "band_gap_eV": 6.44, "gap_is_direct": false, "least_direct_gap_eV": 6.67, "density_g_per_cm3": 0.84, "volume_Å3_per_atom": 7.61, "magnetic_order": "none", "dimensions_of_bonding": 0, "is_polar": true, "nearest_neighbours_Å": {"N–H": 1.02, "H–B": 1.22}, "neighbours": {"N": "3 H at 1.02 Å and 1 B at 1.59 Å", "H1": "1 N at 1.02 Å", "H2": "1 B at 1.22 Å", "H3": "1 N at 1.02 Å", "H4": "1 B at 1.22 Å", "B": "3 H at 1.22 Å and 1 N at 1.59 Å"}, "lowest_mixture_of_other_formulas": [{"formula": "H2", "space_group": "I4/mmm", "share_of_atoms": 0.75, "formation_energy_eV_per_atom": -0.004, "structure_is_from": "the Materials Project"}, {"formula": "BN", "space_group": "P6_3/mmc", "share_of_atoms": 0.25, "formation_energy_eV_per_atom": -1.409, "structure_is_from": "the Materials Project"}], "energy_above_that_mixture_meV_per_atom": 48}, "measured": ["Measured at 200 K: a = 5.395 Å, b = 4.887 Å and c = 4.986 Å (Klooster et al., Journal of the American Chemical Society, 1999; COD 4116439). The relaxed volume is 7.4% smaller. In the measured cell, the relaxed fractional coordinates put every atom but H within 0.13 Å of its measured place, and every H within 0.42 Å. A measured place of H is often rough, above all where it was found with X-rays, which hardly see H and put it too near the atom that it is bonded to.", "Measured: density 0.7799 g/cm³ (orthorhombic (low-temperature), 200 K, from measured cell).", "Measured: volume 8.22 Å³/atom (200 K, diffraction)."], "structure": {"cell": {"a": 5.518, "b": 4.501, "c": 4.902}, "sites": [["N", "2a", 0, 0.2482, 0], ["H", "2a", 0, 0.4724, 0.0273], ["H", "2a", 0, 0.8873, 0.6728], ["H", "4b", 0.1494, 0.1674, 0.0984], ["H", "4b", 0.1812, 0.2605, 0.5809], ["B", "2a", 0, 0.1587, 0.687]], "relaxed_in": "r²SCAN+rVV10", "before_relaxation": {"source": "a measured one from the Crystallography Open Database", "space_group": "Pmn2_1", "cell": {"a": 5.395, "b": 4.887, "c": 4.986}, "sites": [["N", "2a", 0, 0.235, 0], ["H", "2a", 0, 0.453, 0.027], ["H", "2a", 0, 0.957, 0.626], ["H", "4b", 0.14, 0.148, 0.083], ["H", "4b", 0.185, 0.264, 0.586], ["B", "2a", 0, 0.185, 0.686]]}}, "notes_on_the_results": {"notes": ["DFT reaches this structure both by itself and after a learned potential has taken the relaxation's first steps. No distortion of lower symmetry was looked for, except any that an order of spins or orbitals brings, so the crystal may be unstable against one.", "Its volume ends 7% smaller and its cell's b ends 8% shorter than in the measured structure from which it began. The calculation leaves out thermal and zero-point expansion.", "The strongest bonds, judged by their lengths, form separate NH₃BH₃ groups, and the shortest contact between those is H–H at 1.98 Å. Between atoms other than H it is N–B at 3.39 Å.", "The formation energy is relative to N₂ molecules, H₂ molecules and α-rhombohedral B.", "Another structure of this formula, one from the Materials Project in space group Cmc2_1, is level with the crystal, and its volume is about 2% smaller.", "No moments survive from a start with parallel spins.", "The band gap is indirect, from Γ to a point near k = (0, 0.09, 0.39). The least direct gap lies at Γ. Here k is in the reciprocal axes of the conventional cell."]}, "run_times": {"relaxation_and_ground_state": ["r²SCAN+rVV10 single point, 2 runs (16 atoms, 72 k-points, spin-polarised): 10 s each on 4 vCPUs (AMD EPYC).", "r²SCAN+rVV10 relaxation, 2 runs (16 atoms): 7 s (300 k-points, 2 steps) and 12 s (72 k-points, 11 steps) on 16 vCPUs (AMD EPYC).", "r²SCAN+rVV10 relaxation, 3 runs (16 atoms): from 8 s (72 k-points, 2 steps) to 16 s (54 k-points, 9 steps) on 4 vCPUs (AMD EPYC), summing to 37 s.", "r²SCAN+rVV10 single point with band energies (16 atoms, 72 k-points, bands at 115 k-points): 6 s on 16 vCPUs (AMD EPYC).", "r²SCAN+rVV10 single point with band energies, 2 runs (16 atoms, 72 k-points): 7 s (bands at 10 k-points) and 8 s (bands at 18 k-points) on 4 vCPUs (AMD EPYC).", "Together these used 11 vCPU-minutes."]}}